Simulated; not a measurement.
{"formula": "Ca2MnO3(PO4)", "space_group": "Cm", "property": "Bader charges", "method": {"name": "r²SCAN+U (U = 1.7 eV on Mn), with Bader's analysis of the density", "program": "our DFT code", "known_error": "In our tests on over 100 crystals, our DFT code's and VASP's mean charges of an element differed by 0.01 e in the median, and by about 0.3 e at most, in perchlorates, where our DFT code's match a calculation with all the electrons."}, "notes": ["Sites are numbered by element in the order of the structure's list, and are given only where an element's atoms differ by 0.05 e or more.", "A Bader charge is not an oxidation state: in a salt it's usually smaller, and in an alloy it also counts how the atoms share the space.", "Our own script averages the atoms' charges, and gives any maximum of the density on a bond between two like atoms of a non-metal or metalloid to those atoms.", "The remaining notes are on the crystal's structure and ground state.", "In our tests on oxides, the gap in r²SCAN with a U missed measured ones by 0.5 eV on average, and was about as often too wide as too narrow.", "r²SCAN+U can choose the wrong magnetic order, or give one to a crystal that really has none."], "values": {"mean_charges_e": {"Ca": 1.66, "Mn": 2.04, "P": 3.88, "O": -1.32}, "charges_of_unlike_sites_e": {"O1": -1.03, "O2": -1.4, "O3": -1.56, "O4": -1.58, "O5": -1.04}, "mean_basin_volumes_Å3": {"Ca": 12.4, "Mn": 7.6, "P": 2.8, "O": 16.4}}, "structure": {"cell": {"a": 6.995, "b": 9.161, "c": 4.756, "beta": 100.64}, "sites": [["Ca", "4b", 0, 0.1949, 0], ["Mn", "2a", 0.287, 0, 0.5837], ["P", "2a", 0.7269, 0, 0.4155], ["O", "2a", 0.1526, 0, 0.2586], ["O", "2a", 0.534, 0, 0.5433], ["O", "2a", 0.8879, 0, 0.6814], ["O", "4b", 0.2318, 0.3622, 0.2339], ["O", "4b", 0.2647, 0.1526, 0.7644]], "relaxed_in": "r²SCAN+U (U = 1.7 eV on Mn)", "starting_structure": "a calculated one from the Open Quantum Materials Database"}, "ground_state": {"method": "r²SCAN+U", "program": "our DFT code", "energy_above_hull_meV_per_atom": 141, "magnetic_order": "antiferromagnetic"}, "run_times": {"this_property": ["Our DFT code, r²SCAN+U single point with Bader charges (22 atoms, 144 k-points, spin-polarised): 35 s on 16 vCPUs (AMD EPYC)."]}}